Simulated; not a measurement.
{"formula": "WMo2Se6", "space_group": "P-6m2", "property": "dielectric response", "method": {"name": "r²SCAN perturbation theory for the field, and r²SCAN+rVV10 finite displacements for the vibrations, at 0 K", "program": "dft", "known_error": "In our tests against measurements, in r²SCAN, electronic permittivities over 5, in transition metals' compounds, were typically 16% too high (12 crystals), and static ones under 20 in those compounds were 13% off (10, mostly measured at room temperature)."}, "notes": ["In our tests on crystals that have gaps under 1.5 eV and no Pb or Bi, the electronic permittivity was up to 40% off.", "The indices and the reflectance, at normal incidence, hold well below the gap and above the vibrations, and the polarisability is by Clausius and Mossotti's relation. A single permittivity is a mean over directions, and the single index and the reflectance follow from the mean electronic permittivity. The principal indices are listed lowest first, and the birefringence is their spread.", "Tensors have x along a and y in the plane of a and b, and a Born tensor is that of the atom at its site's listed position, with a row for each direction of the field. An element's sites are numbered in the structure's order.", "The listed frequencies are harmonic, at Γ and transverse, with each degenerate set given once. Stability away from Γ wasn't calculated.", "The values leave out spin–orbit coupling."], "caution": "Some of these results are doubtful; see the notes after them.", "values": {"static_permittivity": 12.1, "electronic_permittivity": 11.9, "ionic_permittivity": 0.23, "refractive_index": 3.44, "principal_refractive_indices": [2.386, 3.865, 3.865], "birefringence": 1.479, "reflectance_below_the_gap": 0.302, "electronic_polarisability_Å3_per_formula_unit": 35.8, "static_permittivity_tensor": [[15.3, 0, 0], [0, 15.3, 0], [0, 0, 5.73]], "electronic_permittivity_tensor": [[14.9, 0, 0], [0, 14.9, 0], [0, 0, 5.69]], "born_charges_e": [{"site": "W", "mean": -0.9, "tensor": [[-1.08, 0, 0], [0, -1.08, 0], [0, 0, -0.55]]}, {"site": "Mo", "mean": -1.27, "tensor": [[-1.61, 0, 0], [0, -1.61, 0], [0, 0, -0.6]]}, {"site": "Se1", "mean": 0.64, "tensor": [[0.8, 0, 0], [0, 0.8, 0], [0, 0, 0.32]]}, {"site": "Se2", "mean": 0.63, "tensor": [[0.81, 0, 0], [0, 0.81, 0], [0, 0, 0.29]]}, {"site": "Se3", "mean": 0.45, "tensor": [[0.54, 0, 0], [0, 0.54, 0], [0, 0, 0.26]]}], "infrared_active_frequencies_cm-1": [20, 34, 169, 245, 248, 287, 309, 354], "permittivity_that_each_adds": [0.0, 0.0, 0.0, 0.0, 0.04, 0.18, 0.0, 0.01], "other_optical_frequencies_cm-1": [5, 33, 168, 175, 246, 253, 287, 355], "highest_polar_longitudinal_frequency_cm-1": 355}, "structure": {"cell": {"a": 3.303, "c": 20.28}, "sites": [["W", "1a", 0, 0, 0], ["Mo", "2h", "1/3", "2/3", 0.3235], ["Se", "2g", 0, 0, 0.2417], ["Se", "2g", 0, 0, 0.4052], ["Se", "2h", "1/3", "2/3", 0.0821]], "relaxed_in": "r²SCAN+rVV10", "starting_structure": "a calculated one from the Alexandria database"}, "ground_state": {"method": "r²SCAN+rVV10", "program": "dft", "energy_above_hull_meV_per_atom": 9, "magnetic_order": "none"}, "notes_on_the_results": {"notes": ["The least direct gap is only 1.38 eV in r²SCAN+rVV10, whose gaps are usually too narrow, so the electronic permittivity and the figures that grow with it may be too large. In our tests r²SCAN's ε∞ was 7% above measurement in GaAs, but 29% in Cu₂O, whose band edge has d states.", "Of the 0.23 that the ions add to the mean permittivity, 0.18 comes from the vibration at 287 cm⁻¹ (kinetic energy 62% Mo and 38% Se) and 0.04 from that at 248 cm⁻¹ (54% Se and 46% W). The polar vibrations' mean frequency, weighted by what each adds and taken over inverse squares, is 281 cm⁻¹. That leaves out those under 248 cm⁻¹, which together add under 0.01.", "The lowest optical vibration's kinetic energy is 62% Se and 38% Mo, and the highest one's 62% Mo and 38% Se.", "The lowest frequency is too near zero to tell whether the crystal would distort, since for such a vibration a real one under 20 cm⁻¹ can't be told from an imaginary one.", "In this method a strain lowers the structure's energy, so it is mechanically unstable, and these values are for it undistorted.", "The remaining notes are on the crystal's structure and ground state.", "At its size, the gap in r²SCAN+rVV10 is typically 20 to 40% too narrow, by our tests, and can be under half the real one."]}, "run_times": {"this_property": ["r²SCAN+rVV10 finite-difference Γ-point phonons with their ground state (9 atoms, 200 k-points): 2.0 min on 16 vCPUs (Intel Xeon).", "r²SCAN DFPT permittivity and Born charges with their ground state (9 atoms, 200 k-points, further k-points of its own for the field's response): 28 s on 16 vCPUs (Intel Xeon).", "Together these used 40 vCPU-minutes."]}}